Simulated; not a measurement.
{"formula": "Gd3FeO6", "space_group": "Cmc2_1", "property": "lattice thermal conductivity", "of": {"temperature_K": 300}, "method": {"name": "the phonons' Boltzmann equation with three-phonon, four-phonon and isotope scattering but none by spins, and wave-like tunnelling between branches, on forces from r²SCAN+U", "program": "The DFT code, phono3py 4.13 and FourPhonon 1.3, with our own scripts for the force constants", "known_error": "In our test of r²SCAN near 300 K on 44 crystals that are bonded in three dimensions, it lay typically 13% above single crystals' measured values and 50% above polycrystals', and one in ten was off by a factor of 2. None of those was a metal or a magnet, or held hydrogen."}, "notes": ["The crystal is taken as perfectly ordered, and any mixing of its elements on one kind of site, as in a solid solution, would usually lower the conductivity, and greatly if their masses differ widely.", "The conductivity is a mean over directions, for the perfect lattice as it is at 0 K, whether or not that survives to this temperature.", "The force constants were fitted to the forces in 70 randomly displaced supercells, with Born charges found by perturbation theory with PBEsol+U, on the crystal as relaxed in that, with a U of 3.5 eV on Fe.", "The strongest bonds set the cubic forces' share, which says little of a loosely held atom.", "The carriers' medians are weighted by the heat that each mode carries, and that of the free path needn't be the product of the other two. These medians follow whichever modes still carry the heat, so more scattering can raise them.", "Branches are counted from the lowest at each wavevector.", "The phonons' mesh has 270 wavevectors, and a listed mode's share of the heat is that of all its equivalent wavevectors together. The modes nearest Γ also stand for the longer waves that the mesh misses, so their shares, and those of the lowest frequencies, depend on the mesh.", "Tunnelling between branches is in the conductivity, and is left out of the shares of the heat and of the medians.", "An element's sites are numbered in the order in which the structure lists them.", "The heat capacity and the diffusivity too are the vibrations' alone.", "Wavevectors q are in the reciprocal axes of the conventional cell.", "The remaining notes are on the crystal's structure and ground state.", "In our tests on oxides, the gap in r²SCAN with a U missed measured ones by 0.5 eV on average, and was about as often too wide as too narrow.", "r²SCAN+U can choose the wrong magnetic order, or give one to a crystal that really has none."], "caution": "The crystal's structure or ground state is in some doubt; see the notes after the results.", "values": {"conductivity_W_per_m_K": 4.7, "conductivity_by_axis_W_per_m_K": {"a": 4.4, "b": 3.8, "c": 6.0}, "isotopically_pure_conductivity_W_per_m_K": 4.8, "conductivity_in_100_nm_grains_W_per_m_K": 3.0, "conductivity_by_axis_within_one_100_nm_grain_W_per_m_K": {"a": 2.7, "b": 2.4, "c": 3.7}, "frequency_below_which_heat_is_carried_in_100_nm_grains_cm-1": {"50%": 62, "90%": 186}, "percent_of_heat_by_the_lowest_three_branches_in_100_nm_grains": 65, "lattice_thermal_diffusivity_mm2_per_s": 2.0, "isochoric_heat_capacity_MJ_per_m3_K": 2.42, "heat_carriers": {"median_free_path_nm": 60, "median_speed_km_per_s": 2.7, "median_lifetime_ps": 19, "percent_of_heat_capacity_that_carries_half_the_heat": 0.5}, "frequency_below_which_heat_is_carried_cm-1": {"50%": 50, "90%": 136}, "percent_of_heat_by_frequency_cm-1": {"0 to 50": 50, "50 to 75": 26, "75 to 100": 9, "100 to 125": 4, "125 to 150": 3, "150 to 175": 2, "175 to 200": 1, "200 to 225": 1, "over 225": 5}, "percent_of_heat_by_branch": {"1": 20, "2": 33, "3": 25, "4": 5, "5": 2, "6": 1, "7 to 60": 15}, "modes_that_carry_the_most_heat": [{"branch": 3, "at": "q = (0, 0, 1/9)", "equivalent_wavevectors": 2, "frequency_cm-1": 41, "speed_km_per_s": 6.0, "lifetime_ps": 50, "percent_of_heat": 6.4}, {"branch": 2, "at": "q = (1/5, 0, 1/9)", "equivalent_wavevectors": 4, "frequency_cm-1": 33, "speed_km_per_s": 3.2, "lifetime_ps": 64, "percent_of_heat": 4.7}, {"branch": 3, "at": "q = (1/5, 0, 0)", "equivalent_wavevectors": 2, "frequency_cm-1": 42, "speed_km_per_s": 5.5, "lifetime_ps": 33, "percent_of_heat": 4.2}, {"branch": 2, "at": "q = (1/5, 1/3, 0)", "equivalent_wavevectors": 4, "frequency_cm-1": 38, "speed_km_per_s": 3.0, "lifetime_ps": 46, "percent_of_heat": 3.7}, {"branch": 3, "at": "q = (0, 1/3, 0)", "equivalent_wavevectors": 2, "frequency_cm-1": 54, "speed_km_per_s": 5.2, "lifetime_ps": 21, "percent_of_heat": 3.3}, {"branch": 2, "at": "q = (0, 1/3, 1/9)", "equivalent_wavevectors": 4, "frequency_cm-1": 38, "speed_km_per_s": 3.2, "lifetime_ps": 35, "percent_of_heat": 3.3}, {"branch": 3, "at": "q = (1/5, 0, 1/9)", "equivalent_wavevectors": 4, "frequency_cm-1": 54, "speed_km_per_s": 5.1, "lifetime_ps": 18, "percent_of_heat": 3.3}, {"branch": 2, "at": "q = (1/5, 1/3, 1/9)", "equivalent_wavevectors": 8, "frequency_cm-1": 42, "speed_km_per_s": 2.7, "lifetime_ps": 27, "percent_of_heat": 3.0}], "heat_capacity_weighted_anharmonic_linewidth_percent_of_frequency": 2.1, "cubic_forces_at_classical_thermal_displacements_percent_of_harmonic": 16, "four_phonon_percent_of_heat_carrying_phonons_scattering": 5, "tunnelling_percent_of_conductivity": 8}, "structure": {"cell": {"a": 8.974, "b": 11.26, "c": 5.505}, "sites": [["Gd", "4a", 0, 0.1031, 0], ["Gd", "8b", 0.1927, 0.3943, 0.0451], ["Fe", "4a", 0, 0.3081, 0.5762], ["O", "4a", 0, 0.284, 0.2372], ["O", "4a", 0, 0.4605, 0.7251], ["O", "8b", 0.1571, 0.2372, 0.7536], ["O", "8b", 0.1603, 0.0152, 0.2734]], "relaxed_in": "r²SCAN+U (U = 2.5 eV on Fe)", "starting_structure": "a calculated one from the Materials Project"}, "ground_state": {"method": "r²SCAN+U", "program": "dft", "energy_above_hull_meV_per_atom": 9, "magnetic_order": "ferrimagnetic", "kind_of_order_is_decided_in_this_method": false}, "notes_on_the_results": {"notes": ["The forces are those of the ferrimagnetic state that was calculated, at 0 K. Its spins then have less symmetry than the crystal, so the fit averages the force constants over their domains, and misses the harmonic forces by 0.2%. Heat that the spins carry is left out, and so is their scattering of phonons. That scattering would lower the lattice's part, above all where the spins are disordered. In our test at 300 K, MnF₂, MnO and MnTe, and NiO and Fe₂O₃ with a U, came out at 0.7 to 1.4 times their measured conductivities, but Cr₂O₃ at 3.4 times.", "The conductivity would be 5% higher without four-phonon scattering, and unchanged in the relaxation-time approximation.", "Our own correction for the longest sound waves, which phono3py's mesh samples poorly, gives 17% of the conductivity.", "The grains' walls are taken to scatter every phonon. The conductivity in grains includes 0.37 W/(m K) of tunnelling, which was calculated again with the walls' scattering added to the modes' widths. The values by axis within one grain include tunnelling.", "Tunnelling isn't calculated again for the mean values without four-phonon scattering and with one isotope of each element, but is held at 0.36 W/(m K).", "By the fitted force constants, the lowest optical mode at Γ is 74 cm⁻¹, with 85% of its kinetic energy on Gd (66% on Gd2 and 19% on Gd1); and the lowest mode of the waves that double the cell, at q = (1/2, 1/2, 0), is 59 cm⁻¹, moving the atoms mostly along c, with 85% of its kinetic energy on Gd (43% on Gd2 and 42% on Gd1) and 10% on O. A mode can be low because its atoms are heavy, so these shares needn't show which atom is held most loosely.", "A separate calculation of its harmonic spectrum, by frozen waves, found no imaginary mode at its own wavevectors.", "The remaining notes are on the crystal's structure and ground state.", "The magnetic order is undecided, since the lowest states are too close to rank with confidence.", "The gap depends on the order: in r²SCAN+U and on the same k-points, another state, with opposed spins and no net moment, has a gap that is 0.09 eV wider."]}, "run_times": {"this_property": ["Drawing of randomly displaced supercells: 2 s on 4 vCPUs (Intel Xeon).", "r²SCAN+U single point, 60 runs (spin-polarised): from 41 s (60 atoms, 4 k-points) to 5.3 min (100 atoms, 4 k-points) on 4 vCPUs, summing to 2.2 h.", "r²SCAN+U single point, 12 runs (spin-polarised): from 22 s (80 atoms, 4 k-points) to 59 s (100 atoms, 4 k-points) on 16 vCPUs, summing to 6.7 min.", "r²SCAN+U single point, 2 runs (spin-polarised): 4 s (100 atoms, 4 k-points) and 4 s (80 atoms, 2×2×2 k-mesh) on one H100 GPU.", "PBEsol+U single point, 2 runs (20 atoms, spin-polarised): 49 s (30 k-points) and 2.3 min (147 k-points) on 4 vCPUs (Intel Xeon).", "PBEsol+U relaxation (20 atoms, 30 k-points, spin-polarised, 7 steps): 19 s on 16 vCPUs (AMD EPYC).", "PBEsol+U single point with band energies (20 atoms, 147 k-points, bands at 79 k-points, spin-polarised): 39 s on 16 vCPUs (AMD EPYC).", "PBEsol+U single point with band energies, 2 runs (20 atoms, 147 k-points, spin-polarised): 1.8 min (bands at 35 k-points) and 2.6 min (bands at 15 k-points) on 4 vCPUs (Intel Xeon).", "PBEsol+U DFPT permittivity and Born charges with their ground state (20 atoms, 54 k-points, 96-point k-mesh for the field's response in a reduced basis, spin-polarised): 3.4 min on one H100 GPU.", "phono3py and FourPhonon, phonon Boltzmann transport with three-phonon scattering and randomly sampled four-phonon processes, after a fit of force constants to given forces (20 atoms, 270 three-phonon q-points): 6.1 min on 16 vCPUs (AMD EPYC).", "Together these used 13 vCPU-hours and 3.5 min of an H100."]}}